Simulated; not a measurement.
{"molecule": "RuMe4", "what": "The cross section and rate for the ionisation of tetramethylruthenium by electrons, with its polarisability, in the gas", "formula": "C4H12Ru", "ligands": {"Me": "methyl"}, "about": "Each species is calculated as one molecule in vacuum, in its lowest form found. Molecules are chosen to fill series, and some have never been made.", "series": ["The ions of MMe4, in the gas", "The ions of RuX4, in the gas", "The ions of RuMeₙ, in the gas", "The ions of RuMe₄₋ₙFₙ, in the gas", "The ions of RuMe₄₋ₙClₙ, in the gas"], "method": {"structure": "The lowest form found of the neutral, a singlet, from starts that the learned potential OrbMol-v2 proposed. It was relaxed in ωB97X-D3(BJ), in PySCF.", "cross_section": "The binary-encounter-Bethe (BEB) model of Kim and Rudd (Phys. Rev. A 50, 3954), a formula with no fitted constant, on the binding and kinetic energies of Hartree–Fock orbitals from PySCF 2.15.1. Those are in def2-TZVP. The level with the largest share (96%) of the orbital that ωB97X-D3(BJ)'s ion lacks is moved to ωB97M-V's vertical ionisation energy, as is any that lies above that, and the others keep Hartree–Fock's energies, which are often too deep. The rates depend strongly on those levels, so they're rougher than the peak. It's the total over all the ions that a collision gives, but leaves out excitation followed by autoionisation. Orbitals of like energies are listed together. Atoms beyond Ne have that basis uncontracted, and SBKJC core potentials, after Huo and Kim (Chem. Phys. Lett. 319, 576). Ionisation from those cores is left out.", "on_G₀W₀'s_levels": "The same sum, on ωB97X-D3(BJ)'s orbitals in that basis, with their binding energies from PySCF's G₀W₀ (density-fitted, by analytic continuation), and with no level moved. Each estimates a band of the photoelectron spectrum, without spin–orbit coupling, though beyond about 20 eV a real band often breaks up into satellites. Levels that DFT puts deeper than 40 eV only keep DFT's energies, and are marked so. A level's make-up is Löwdin's, in the free atoms' orbitals.", "dipole_and_polarisability": "ωB97M-V without its VV10 term, in PySCF, with all electrons in x2c-TZVPPall and diffuse functions. The polarisability is the electronic part alone, from the dipole in small static fields."}, "checks_against_measurements": ["On 1 measured peak cross section of a transition metal's compound, BEB on Hartree–Fock's levels is off by 0.30 Å² (2.0%), but that is too few to judge. BEB on G₀W₀'s levels is off by 9.7%.", "The rates, and the cross sections away from the peak, aren't checked.", "On 23 measured first photoelectron bands of transition metals' compounds (mostly closed shells), G₀W₀ is off by a mean of 0.25 eV (2.6%) and at most 0.7 eV, which passes the limit of 5% that was set beforehand. Their deeper levels aren't checked.", "On 16 measured polarisabilities (of hydrides, halides, three metallocenes and OsO4), ωB97M-V is off by a mean of 0.31 Å³ (3.6%), which passes the limit of 6% that was set beforehand, as do its trends. It had no case like this one, so this counts as unchecked."], "vertical_ionisation_energy_eV": {"ωB97M-V": 7.57, "PBE0-D3(BJ)": 7.37, "r²SCAN-D4": 7.25, "B2GP-PLYP-D3(BJ)": 7.46, "CCSD(T)": 7.55}, "Hartree–Fock_orbitals_[binding_eV,kinetic_eV,electrons]": [[10.6, 28.6, 2], [10.7, 64.3, 4, "moved to the ionisation energy"], [11.8, 43.2, 6], [14.5, 26.2, 6], [15.2, 24.9, 6], [15.7, 31.3, 4], [24.8, 33.9, 8], [60.3, 59.9, 6], [87.8, 37.3, 2], [305.0, 435.9, 8]], "BEB_cross_section_Å²": {"8 eV": 0.13, "10 eV": 0.77, "12 eV": 1.57, "15 eV": 3.41, "20 eV": 7.7, "30 eV": 13.5, "50 eV": 18.1, "70 eV": 18.9, "100 eV": 18.4, "200 eV": 14.5, "500 eV": 8.54, "1000 eV": 5.17}, "its_peak": {"eV": 72, "Å²": 18.9}, "BEB_rate_coefficient_for_Maxwellian_electrons_m³_per_s": {"kT = 2 eV": {"value": 9.5e-16, "with_the_methods'_highest_and_lowest_ionisation_energies": [9.5e-16, 1.1e-15]}, "kT = 3 eV": {"value": 5.6e-15, "with_the_methods'_highest_and_lowest_ionisation_energies": [5.6e-15, 6.3e-15]}, "kT = 5 eV": {"value": 3e-14, "with_the_methods'_highest_and_lowest_ionisation_energies": [3e-14, 3.2e-14]}, "kT = 10 eV": {"value": 1.4e-13, "with_the_methods'_highest_and_lowest_ionisation_energies": [1.4e-13, 1.5e-13]}}, "on_G₀W₀'s_levels": {"G₀W₀_levels_[binding_eV,kinetic_eV,electrons,make-up]": [[7.9, 64.6, 4, "84% Ru 4d"], [10.0, 29.2, 2, "82% C 2p"], [10.7, 45.5, 6, "51% C 2p, 40% Ru 4d"], [13.5, 26.9, 6, "58% C 2p, 39% H 1s"], [14.1, 26.8, 10, "55% C 2p, 33% H 1s"], [21.6, 34.8, 8, "53% C 2s, 40% H 1s"], [52.7, 60.1, 6, "98% Ru 4p", "DFT's"], [76.1, 37.5, 2, "94% Ru 4s", "DFT's"], [279.2, 435.5, 8, "99% C 1s", "DFT's"]], "BEB_cross_section_Å²": {"8 eV": 0.0393, "10 eV": 0.622, "12 eV": 1.82, "15 eV": 4.32, "20 eV": 9.21, "30 eV": 15.6, "50 eV": 20.3, "70 eV": 21.1, "100 eV": 20.3, "200 eV": 16.0, "500 eV": 9.3, "1000 eV": 5.62}, "its_peak": {"eV": 70, "Å²": 21.1}, "BEB_rate_coefficient_for_Maxwellian_electrons_m³_per_s": {"kT = 2 eV": 9.9e-16, "kT = 3 eV": 6.4e-15, "kT = 5 eV": 3.5e-14, "kT = 10 eV": 1.6e-13}, "agreement": "Its first level, at 7.85 eV, is 4% above ωB97M-V's vertical ionisation energy without its spin–orbit shift. Its peak is 12% above that on Hartree–Fock's levels, and its rate at kT = 3 eV is 13% above theirs."}, "in_ωB97M-V": {"dipole_moment_D": 0.0, "mean_polarisability_Å³": 14.9}, "atoms_in_ωB97X-D3(BJ)_Å": "Ru 0.000 0.000 0.000; C -0.827 -1.704 0.598; H -1.710 -1.937 -0.025; H -1.147 -1.620 1.654; H -0.099 -2.531 0.510; C -1.333 1.465 0.136; H -1.675 1.574 1.182; H -0.884 2.420 -0.194; H -2.208 1.242 -0.504; C 1.565 0.416 1.150; H 1.247 0.511 2.205; H 2.030 1.367 0.830; H 2.317 -0.392 1.075; C 0.593 -0.179 -1.887; H -0.271 -0.413 -2.536; H 1.337 -0.993 -1.975; H 1.054 0.765 -2.231", "run_times": ["ωB97X-D3(BJ) relaxations of a neutral species, with its vibrations, and its single points in four functionals and with spin–orbit coupling, and its ions at that structure, its Hartree–Fock orbitals and its dipole in small fields, in PySCF (17 atoms): 492 s on 8 vCPUs (AMD EPYC).", "ωB97X-D3(BJ) single points of a neutral and its cation, with the neutral's Hartree–Fock orbitals and G0W0 levels, in PySCF (17 atoms): 82 s on 4 vCPUs (Intel Xeon)."]}